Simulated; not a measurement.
{"material": "amorphous Nb₅₀Zr₅₀ oxide", "family": "optical oxide films and glasses", "design": {"base": "Zr", "second": "Nb", "second_percent": 50, "third": null, "third_percent": 0, "fourth": null, "fourth_percent": 0}, "nominal_atomic_percent": {"Nb": 15.38, "O": 69.23, "Zr": 15.38}, "method": "One cell of this glass, which learned potentials quenched from the melt and DFT then relaxed. One cell's values scatter about the glass's. Springs kept the hot anions from pairing. So fast a quench leaves more disorder than a real glass has, and the composition may really crystallise or unmix. VASP then calculated the cells in r²SCAN+rVV10 at one k-point, without spin. A cell counts as relaxed if no force is over 0.15 eV/Å. A learned potential proposes how the ions follow a strain or a field, and directions in which it slides are pinned. That can leave one cell's modulus a fifth too high. The moduli are Voigt's averages, an upper bound. Neighbours are counted within 1.32 times the cation's usual distance to its three nearest anions, and their means are over the cations. The mean bond length averages each kind of bond's median. The formation energy is from the elements' crystals and molecules, whose runs had their own cutoff and k-meshes, with no correction. The electrons' responses are plain r²SCAN's. The spectrum is of independent electrons on a finer mesh, with the empty bands raised by HSE06's shift. Tauc's line is fitted where α is 30,000 to 200,000 per cm, and no gap is given where it ends well below the cells' lowest transitions. The index is at 633 nm, from ε∞ in a finite field, with that spectrum's dispersion.", "check_against_measurements": {"summary": "Against measurements on dense films and bulk glasses of oxides and oxynitrides, this method's mean error, and its root-mean-square error in a change, were: density 1% low and 5% (45 cases); Young's modulus 18% low and 21% (29 cases); index 1% high and 3% (34 cases); dielectric constant κ 3% low and 37% (76 cases); Tauc gap 13% low and 23% (31 cases, and 1 with no value). Over amorphous materials of all sorts, they were 1% high and 2% for 50 bond lengths, and 1% high and 13% for 53 coordination numbers. No formation energy or thermal conductivity was compared.", "properties": {"density": {"bar": "met", "least_change_taken_as_resolved": "12%"}, "Young's modulus": {"bar": "missed, with an error in a change of 21% (23% among films), against a bar of 11% and 64% for predicting no change", "least_change_taken_as_resolved": "26%"}, "refractive index": {"bar": "missed, with an error in a change of 4.1% among films, against a bar of 3.5% and 19% for predicting no change", "least_change_taken_as_resolved": "7%"}, "dielectric constant κ": {"bar": "missed, with an error in a change of 37% (45% among films), against a bar of 15% and 90% for predicting no change", "least_change_taken_as_resolved": "57%"}, "Tauc gap": {"bar": "missed, with an error in a change of 23%, against a bar of 9% and 39% for predicting no change", "least_change_taken_as_resolved": "26%"}, "mean bond length": {"bar": "missed, with an error in a change of 2.7% among films, against a bar of 2% and 22% for predicting no change", "least_change_taken_as_resolved": "4%"}, "mean coordination number": {"bar": "missed, with an error in a change of 13% (15% among films), against a bar of 10% and 69% for predicting no change", "least_change_taken_as_resolved": "17%"}}}, "known_limit": "In the comparison with measurements, five of nine films with much La or Zr had a calculated κ of 1.6 to 1.8 times the measured one, though two of LaLuO₃ had a third too little. So a rise in κ that comes from adding either may not be real.", "atoms_in_the_cell": {"Nb": 16, "O": 72, "Zr": 16}, "density_g_per_cm3": 4.971, "youngs_modulus_gpa": 99.022, "mean_coordination": 6.25, "mean_bond_length_angstrom": 2.071, "formation_energy_ev_per_atom": -3.222, "bulk_modulus_gpa": 87.429, "shear_modulus_gpa": 37.759, "failures": [], "structure_from_the_learned_potential": {"cubic_cell_side_angstrom": 11.098, "positions_angstrom": {"Nb": [[2.901, 9.553, 1.268], [6.953, 6.503, 5.004], [5.759, 9.971, 9.971], [1.222, 3.96, 7.166], [7.332, 9.935, 7.114], [2.346, 7.137, 5.365], [8.006, 6.932, 9.793], [6.568, 5.083, 1.016], [4.009, 1.489, 6.918], [1.897, 4.083, 10.846], [10.822, 8.723, 10.732], [0.123, 2.631, 4.135], [9.939, 2.946, 10.421], [6.85, 1.816, 5.736], [2.12, 9.558, 7.808], [6.288, 1.853, 0.805]], "O": [[4.285, 9.504, 11.023], [8.211, 5.289, 2.087], [10.551, 4.196, 2.985], [1.127, 10.078, 9.353], [0.687, 2.45, 0.077], [2.983, 0.443, 8.192], [0.031, 10.343, 3.253], [9.772, 1.751, 3.057], [5.341, 9.738, 8.1], [6.877, 6.978, 0.684], [6.542, 7.889, 9.107], [7.311, 4.686, 4.63], [7.193, 9.48, 0.048], [10.836, 5.131, 7.083], [8.737, 6.429, 5.809], [6.901, 4.868, 7.522], [9.628, 7.369, 2.552], [2.414, 5.806, 6.821], [9.112, 6.718, 8.378], [3.187, 0.928, 5.426], [6.912, 7.393, 3.465], [3.156, 3.221, 7.028], [4.712, 1.559, 1.77], [9.411, 7.283, 0.048], [7.468, 5.186, 10.171], [5.908, 3.54, 10.873], [2.738, 5.869, 10.976], [0.006, 4.748, 10.9], [5.611, 0.666, 10.409], [1.241, 3.643, 5.298], [10.046, 8.939, 5.016], [9.734, 9.494, 9.526], [11.092, 1.02, 5.118], [2.51, 3.896, 1.594], [7.524, 1.728, 4.031], [1.915, 4.584, 8.954], [3.343, 8.311, 8.838], [8.085, 0.021, 5.821], [10.355, 0.997, 10.022], [0.74, 2.445, 8.141], [0.47, 6.901, 5.048], [1.031, 7.951, 7.52], [1.406, 10.318, 6.333], [6.763, 3.299, 2.061], [1.975, 8.806, 4.197], [2.926, 2.526, 10.423], [8.069, 9.848, 3.141], [1.583, 1.766, 3.176], [5.706, 0.496, 6.553], [2.293, 0.225, 0.26], [7.867, 2.568, 7.091], [5.308, 2.891, 5.642], [3.445, 8.424, 6.355], [8.894, 9.069, 7.258], [4.415, 5.96, 8.468], [4.972, 5.386, 1.827], [5.212, 6.225, 5.895], [9.615, 9.715, 0.927], [7.502, 10.723, 8.871], [3.514, 7.937, 1.907], [9.549, 3.408, 5.171], [8.028, 1.988, 10.204], [0.711, 7.324, 9.994], [0.933, 6.466, 2.171], [7.647, 0.717, 1.23], [3.022, 10.796, 2.662], [9.237, 3.795, 8.835], [9.22, 3.413, 0.904], [1.112, 9.032, 1.083], [6.587, 8.324, 6.251], [5.299, 2.819, 8.222], [3.114, 6.141, 4.062]], "Zr": [[7.031, 3.373, 9.054], [8.67, 11.009, 10.601], [1.669, 10.942, 4.37], [5.029, 7.718, 7.545], [9.287, 11.041, 4.044], [2.783, 1.723, 1.516], [8.483, 3.462, 3.193], [4.813, 4.536, 7.083], [1.412, 1.061, 9.689], [8.043, 8.4, 1.789], [2.283, 6.6, 8.966], [0.103, 8.286, 3.427], [8.89, 4.478, 6.757], [2.998, 5.999, 2.013], [10.288, 5.578, 1.562], [10.201, 7.647, 6.584]]}}, "structure_relaxed_by_dft": {"cubic_cell_side_angstrom": 11.103, "positions_angstrom": {"Nb": [[2.914, 9.562, 1.322], [6.937, 6.508, 4.988], [5.742, 9.935, 9.969], [1.232, 3.955, 7.205], [7.283, 9.963, 7.088], [2.333, 7.135, 5.363], [8.029, 6.982, 9.814], [6.586, 5.083, 0.963], [4.02, 1.464, 6.999], [1.893, 4.049, 10.859], [10.869, 8.794, 10.697], [0.111, 2.657, 4.147], [9.955, 2.911, 10.418], [6.847, 1.843, 5.705], [2.111, 9.525, 7.815], [6.298, 1.85, 0.788]], "O": [[4.276, 9.507, 11.041], [8.27, 5.282, 2.003], [10.581, 4.194, 2.919], [1.103, 10.026, 9.414], [0.695, 2.412, 0.122], [2.951, 0.405, 8.234], [0.065, 10.39, 3.248], [9.792, 1.75, 3.073], [5.293, 9.756, 8.089], [6.879, 6.984, 0.666], [6.52, 7.921, 9.112], [7.295, 4.724, 4.558], [7.208, 9.462, 0.042], [10.854, 5.118, 7.119], [8.713, 6.447, 5.83], [6.894, 4.872, 7.506], [9.651, 7.389, 2.577], [2.4, 5.808, 6.835], [9.11, 6.754, 8.384], [3.192, 0.918, 5.497], [6.93, 7.401, 3.444], [3.161, 3.202, 7.073], [4.718, 1.578, 1.754], [9.424, 7.292, 0.066], [7.487, 5.217, 10.15], [5.928, 3.536, 10.839], [2.73, 5.858, 10.993], [11.101, 4.695, 10.9], [5.638, 0.637, 10.415], [1.242, 3.624, 5.345], [10.066, 8.989, 4.983], [9.674, 9.455, 9.501], [11.093, 1.052, 5.152], [2.521, 3.898, 1.599], [7.522, 1.768, 4.005], [1.949, 4.584, 8.982], [3.336, 8.292, 8.87], [8.067, 0.051, 5.803], [10.374, 0.958, 10.054], [0.726, 2.46, 8.227], [0.468, 6.932, 5.035], [0.986, 7.953, 7.566], [1.392, 10.307, 6.358], [6.771, 3.315, 2.028], [2.004, 8.825, 4.204], [2.918, 2.496, 10.444], [8.092, 9.878, 3.099], [1.596, 1.797, 3.22], [5.714, 0.506, 6.542], [2.289, 0.201, 0.298], [7.894, 2.597, 7.047], [5.309, 2.914, 5.629], [3.406, 8.43, 6.403], [8.856, 9.093, 7.213], [4.422, 5.943, 8.478], [4.988, 5.389, 1.774], [5.194, 6.227, 5.898], [9.676, 9.719, 0.895], [7.472, 10.708, 8.849], [3.547, 7.939, 1.929], [9.566, 3.489, 5.141], [8.036, 1.95, 10.14], [0.688, 7.296, 10.073], [0.96, 6.499, 2.171], [7.655, 0.711, 1.207], [3.034, 10.826, 2.699], [9.231, 3.804, 8.837], [9.193, 3.276, 0.881], [1.125, 9.019, 1.143], [6.557, 8.329, 6.25], [5.32, 2.768, 8.206], [3.096, 6.128, 4.063]], "Zr": [[7.05, 3.374, 9.036], [8.652, 11.001, 10.576], [1.678, 10.977, 4.402], [5.02, 7.704, 7.564], [9.306, 11.042, 4.059], [2.776, 1.723, 1.551], [8.507, 3.481, 3.146], [4.801, 4.532, 7.069], [1.405, 1.019, 9.731], [8.055, 8.396, 1.787], [2.256, 6.598, 9.019], [0.144, 8.331, 3.377], [8.907, 4.499, 6.779], [3.022, 5.997, 2.002], [10.332, 5.644, 1.541], [10.174, 7.7, 6.555]]}}, "run_times": ["melt and quench on the learned potential PET-MAD-S 1.6 (with VASP's single points, to correct its pressure), 6 runs (104 atoms): 6,371 to 9,481 s each on 4 vCPUs (AMD EPYC).", "r²SCAN+rVV10 relaxation in VASP, 6 runs (104 atoms): 423 to 1,470 s each on 16 vCPUs (AMD EPYC, Intel Xeon).", "r²SCAN response to a field in VASP, 4 runs (104 atoms): 3,438 to 4,206 s each on 16 vCPUs (AMD EPYC).", "r²SCAN+rVV10 force constants in VASP, 4 runs (104 atoms): 559 to 799 s each on 16 vCPUs (AMD EPYC, Intel Xeon).", "r²SCAN+rVV10 elastic constants in VASP, 6 runs (104 atoms): 889 to 1,486 s each on 16 vCPUs (AMD EPYC, Intel Xeon).", "HSE06 levels in VASP, 4 runs (104 atoms): 270 to 340 s each on 16 vCPUs (AMD EPYC, Intel Xeon).", "r²SCAN optical spectrum in VASP, 4 runs (104 atoms): 710 to 1,347 s each on 16 vCPUs (AMD EPYC)."]}